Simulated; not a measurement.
{"formula": "Ce3Os", "space_group": "Pnma", "property": "magnetic ground state among collinear orders", "method": {"name": "r²SCAN", "program": "dft", "known_error": "On compounds of Ce, Yb and the actinides in our tests, it told rightly whether a magnet has a net moment or is an antiferromagnet in 29 of 41, and gave moments to 30 of 43 that have no magnetic order."}, "notes": ["The moments are spins alone, and a site's is that within a sphere whose radius is about 0.4 of its atom's shortest bond.", "A label such as Ce1 counts that element's sites, in the structure's order.", "The values with spin–orbit coupling rest on a further run, with no atom moved and the spins started along c. All the others leave it out. A small change in Ce's spin doesn't show that the coupling matters little.", "The polarisation is averaged over about 0.1 eV.", "r²SCAN leaves the 4f electron of trivalent Ce at the Fermi level, which can make an insulator a metal. A partly filled 4f shell has several states in r²SCAN, and a calculation can end in one that is up to 0.1 eV per atom above the lowest.", "r²SCAN can give a metal moments that are too large, or that the real one lacks, and can choose the wrong order.", "The moment on Ce is the spin alone, without the orbital moment, which opposes the spin and is usually larger."], "caution": "Some of these results are doubtful; see the notes after them.", "structure": {"cell": {"a": 7.2, "b": 9.82, "c": 6.395}, "sites": [["Ce", "4c", 0.0573, 0.25, 0.1373], ["Ce", "8d", 0.165, 0.0654, 0.6613], ["Os", "4c", 0.374, 0.25, 0.9549]], "relaxed_in": "r²SCAN", "starting_structure": "a calculated one from the Materials Project"}, "values": {"magnetic_order": "ferromagnetic", "kind_of_order_is_decided_in_this_method": true, "net_moment_μB_per_formula_unit": 3.52, "magnetisation_T": 0.36, "site_moments_μB": {"Ce1": 0.75, "Ce2": 0.95, "Os": -0.12}, "spin_polarisation_at_fermi_level_percent": 49, "with_spin_orbit": {"sizes_of_spin_moments_μB": {"Ce": {"from": 0.72, "to": 0.92}}, "net_spin_moment_μB_per_formula_unit": 3.45}, "without_it_on_the_same_k_points": {"sizes_of_spin_moments_μB": {"Ce": {"from": 0.76, "to": 0.96}}, "net_spin_moment_μB_per_formula_unit": 3.58}, "list_of_orders": [{"order": "parallel spins", "energy_meV_per_magnetic_atom": 0}, {"order": "spins opposed in none of the Ce2–Ce2 pairs at 3.40 Å, all at 3.63 Å, half of the Ce1–Ce2 pairs at 3.63 Å and none of the Ce2–Ce2 pairs at 3.66 Å", "energy_meV_per_magnetic_atom": 13.4}, {"order": "spins opposed in all of the Ce2–Ce2 pairs at 3.40 Å, none at 3.63 Å, half of the Ce1–Ce2 pairs at 3.63 Å and none of the Ce2–Ce2 pairs at 3.66 Å", "energy_meV_per_magnetic_atom": 20}]}, "ground_state": {"method": "r²SCAN", "program": "dft", "energy_above_hull_meV_per_atom": 16}, "notes_on_the_results": {"notes": ["By their coarse meshes of k-points, the list's energies can be several meV off.", "This is the lowest state found from 11 collinear starts. The list's distances and energies, per Ce, are from rougher runs with fewer k-points, on the structure relaxed from parallel spins. With the two compared states relaxed and with the full k-points, the best other state (spins opposed in half of the Ce2–Ce2 pairs at 3.40 Å, half at 3.63 Å, 1/4 of Ce1–Ce2 at 3.63 Å and half of Ce2–Ce2 at 3.66 Å) lies 12.9 meV per Ce higher. The list leaves out further states, from +23 up."]}}